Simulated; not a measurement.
{"formula": "Mg2Ge", "space_group": "Fm-3m", "property": "sound speeds, the Debye temperature, and rough estimates of the thermal conductivity", "method": {"name": "Christoffel's equation for sound, starting from the crystal as relaxed in revPBE", "program": "dft", "run_in": "revPBE", "by_quantity": ["Debye temperature, longitudinal speed of sound, transverse speed of sound: revPBE, from the elastic constants"], "in_general": "The elastic constants, from strained cells in the ground state's own method, give the speeds and the Debye temperature. Cahill's model gives the conductivity of a glass, and Slack's formula a rough one for the crystal, with no scattering calculated and the anharmonicity guessed from Poisson's ratio. In our test on 51 measured crystals, with r²SCAN's elastic constants, Slack's was typically off by a factor of 2.6, either way. The ground state's own program gives the stresses. Our own scripts fit the elastic constants to them, and apply the published formulas."}, "structure": {"cell": {"a": 6.47}, "sites": [["Mg", "8c", 0.25, 0.25, 0.25], ["Ge", "4a", 0, 0, 0]], "relaxed_in": "revPBE", "starting_structure": "a measured one from the Crystallography Open Database"}, "values": {"longitudinal_sound_speed_of_a_polycrystal_in_km/s": 5.86, "shear_sound_speed_of_a_polycrystal_in_km/s": 3.71, "Debye_mean_of_the_sound_speeds_in_km/s": 4.08, "highest_sound_speed_in_any_direction_in_km/s": 5.92, "lowest_sound_speed_in_any_direction_in_km/s": 3.67, "acoustic_impedance_of_a_polycrystal_in_MRayl": 17.4, "Debye_temperature_from_the_elastic_constants_in_K": 430, "least_lattice_thermal_conductivity_at_300_K_by_Cahill's_model_in_W/(m_K)": 0.83, "lattice_thermal_conductivity_at_300_K_by_Slack's_formula_in_W/(m_K)": 36.3}, "notes_on_the_results": {"notes": ["Sound, from the elastic constants by the DFT code's revPBE: in a polycrystal 5.86 km/s lengthwise and 3.71 in shear, from a bulk modulus of 47.5 GPa, a shear modulus of 41.0 GPa and a density of 2.97 g/cm³. Its acoustic impedance is 17.4 MRayl.", "The three waves' speeds in km/s are 5.92, 3.67 and 3.67 along a. Over all directions they range from 3.67 to 5.92.", "Debye temperature: 430 K, from a mean speed of 4.08 km/s, which is over the single crystal's directions and weights the slowest waves most.", "Cahill's model gives 0.83 W/(m K) at 300 K for the conductivity that its lattice would have as a glass, which is roughly the least that it could have.", "Slack's formula gives 36 W/(m K) at 300 K, for 3 atoms in the primitive cell and a Grüneisen parameter of 1.16, which is only guessed from Poisson's ratio, 0.16. No scattering of phonons was calculated."]}, "run_times": {"this_calculation": ["revPBE relaxation in a fixed cell for the elastic constants, 2 runs (3 atoms, 16×16×16 k-mesh, 3 steps): 25 to 38 s each on 16 vCPUs (Intel Xeon)."]}}